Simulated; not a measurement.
{"property": "capture of carriers at a defect's level", "host": "diamond", "formula": "C", "space_group": "Fd-3m", "defect": "Al on a site of C next to Mg on a site of C", "symbol": "Al_C–Mg_C", "level": "(+1/0)", "method": "Every value is calculated by DFT, and not measured, in our plane-wave PAW DFT code. Each is under its method's name: the screened hybrid HSE06; DD-r²SCAN, which is r²SCAN with a share of 1/ε∞ = 0.173 of unscreened exact exchange; the middle-range hybrid HISS; or plain r²SCAN, whose gap is too narrow. The cell has 216 sites, on r²SCAN's lattice, with a shifted 2×2×2 k-mesh and smooth cutoffs centred on 390 eV (HSE06, DD-r²SCAN, HISS and r²SCAN). Each charge's start came from a search of many sites, shapes and spins in r²SCAN and HSE06, on an earlier build. HSE06 relaxed those starts. To find two states that a downhill path joins, one charge's structure is then given the other charge and relaxed. Each method relaxed both states at those spins, and followed each along the line through the minima, with closed shells kept unpolarised. Lower electronic states were searched for at both minima's structures, and not at the other points. The points take a looser SCF tolerance than the default, which moved a test's energy by under 0.2 meV. Where the carrier leaves its orbital on the defect, the difference of the two curves is extended as a straight line. Levels have Kumagai and Oba's correction (Phys. Rev. B 89, 195205), and count from that method's own band edges. Cross-sections follow Alkauskas, Yan and Van de Walle (Phys. Rev. B 90, 075202), on each method's anharmonic curves. All take HSE06's electron–phonon coupling with the bands within 26 meV of the edge, uncorrected for the cell's charge, and a point charge's Sommerfeld factor at HSE06's harmonic mean mass. That analysis is by our own code. There is no spin–orbit coupling, dispersion term, vibrational entropy or narrowing of the gap by vibrations.", "lab_check": {"result": "This kind missed most of the marks that were set before it was compared with measurements. Only its levels passed. The figures are HSE06's, mostly for Si, Ge and GaN, and no gate oxide or silicon nitride was checked.", "levels": "Passed in HSE06 and DD-r²SCAN, and missed in the other two. 55 of 57 were found, and missed by 0.13 eV on average (10% of the gap), and by up to 0.67. DD-r²SCAN's missed by 0.13, HISS's by 0.18 and r²SCAN's by 0.28. Differences within a host missed by 0.14 eV, which is 90% of their mean size, though those over 0.2 eV had the right sign in 93% of pairs. The only three in oxides (Ga₂O₃ and ZnO) were all about 0.4 eV too shallow (34 to 71% of their depth). HSE06's gaps of GaN and AlN are 8% too narrow, and the other hybrids' 5 to 16% too wide. Oxides' gaps may be further off.", "relaxation_energies": "Missed. 20 were too large by 0.17 eV on average (53% of the measured mean), as an offset and not a factor, and the other hybrids' were larger still. In GaN about 0.07 eV of that comes from how the measured ones are defined. Changes within a host were good to 28%, and those over 0.1 eV had the right sign in 96% of pairs. Ten phonon energies were 37% too low, largely as they leave out the ions beyond the cell.", "light": "Missed. All 16 energies were too low, by 0.45 eV on average (17%; DD-r²SCAN's missed by 12% and HISS's by 11%) and by up to 1.3 in ZnO, though changes over 0.2 eV within a host all had the right sign. Ten widths in GaN were within 11% on average, but their order was unreliable.", "cross_sections": "Missed badly. 30 of 44 got a value. The 16 that release under three times their relaxation energy were off by a median factor of 10, and by up to 10⁵. The other 14 were off by a median factor of about 6,000, and by up to 10¹⁰ or more, nearly all too low, as were all 7 at attractive centres.", "barriers": "Missed. The cross-sections' own had a value for only 11, which missed by 0.02 eV on average, or as much as their size. Of the 16 classical barriers on the curves, 8 were under 0.1 eV, and the rest were 0.12 to 2.3 eV. So a high barrier or a small cross-section here doesn't show that the real capture is slow."}, "known_error": "A random sample, of 69 levels of 25 defects, was repeated in HSE06 in a cell about twice as large, at one k-point. In gaps over 2 eV the levels moved by 0.3% of the gap on average, the relaxation energies by 1.5% of their mean and the barriers by 5% of theirs. In narrower gaps those were 1.3%, 7% and 27%, the last mostly in a few cases. Cross-sections typically moved under twofold, but at worst by over 10⁵ (in Ge). By the later, fuller set of those repeats, about one in nine distances between the minima, and one in seven Huang–Rhys factors, moved by 10% or more. Searching 26 crossings in all coordinates changed their barriers by about 20% of their mean, and lowered 5 by over 0.1 eV. In a small cell, VASP's HSE06 repeated 172 sums of the two relaxation energies to 0.3% of their mean in the wider gaps, and to 0.5% in the narrower. In one more it ended in another electronic state, and was 55% higher. A barrier that rests on an extended curve is rough. Searching 61 defects again, with three times the random moves, found a lower state at 7 of their 183 stable charges (4%).", "definitions": "Q is the mass-weighted distance along the straight line from the higher charge's minimum (x = 0) to the lower's (x = 1). A charge's relaxation energy is its energy at the other's structure above its own minimum. Its phonon energy is from the cell's curvature along Q about that minimum, and its Huang–Rhys factor counts the phonons in its relaxation. A barrier on the curves is the least classical energy at which the two states meet, with the carrier at its band's edge. Tunnelling or a crossing off the line can make a real activation energy far lower, and a repulsive centre's field adds to it. Marcus's is (released − λ)²/4λ, for the mean relaxation energy λ, where the two are within twofold. A capture is inverted if it releases more than the final charge's relaxation energy. Light's energies are vertical ones, between the level and that band's edge. They're given where they lie in the gap and both charges keep the carrier on the defect, and don't show that it glows. A width is at half height, for a Gaussian. It takes one vibration along the line for all those in the cell, and so is narrower than they would give wherever soft and stiff ones both take part. A cross-section is for direct capture by many phonons alone, into one final structure, and is the coefficient over √(3kT/m), with the density-of-states mass. It leaves out capture through excited or hydrogen-like states, other vibrations, Auger capture and light, so a real one can be far larger. The carrier is taken to be in its band, though many oxides trap holes by themselves. A host's atom between the sites, with an empty site beside it, has sometimes just swung aside by about 1 Å, with its bonds whole. A small v is a vacancy.", "notes_with_values_in_HSE06_unless_they_name_another_method": ["Some of these results are doubtful; see the notes after them."], "band_gap_eV": {"HSE06": 5.29, "DD-r²SCAN": 5.59, "HISS": 6.02, "r²SCAN": 4.36}, "level_above_valence_band_eV": {"HSE06": 0.73, "DD-r²SCAN": 0.84, "HISS": 0.93, "r²SCAN": 0.38}, "distance_between_the_minima_u½Å": {"HSE06": 0.53, "DD-r²SCAN": 0.56, "HISS": 0.66, "r²SCAN": 0.4}, "longest_move_of_an_atom_Å": {"HSE06": 0.07, "DD-r²SCAN": 0.08, "HISS": 0.1, "r²SCAN": 0.05}, "states": [{"charge": 1, "net_spin_μB": 2, "structure_in_HSE06": "One Mg lies between the sites, with 9 C at 1.82 to 2.06 Å and 1 Al at 2.13 Å. One Al lies 0.59 Å from a 4-fold site of C, with 6 C at 1.97 to 2.19 Å and 1 Mg at 2.13 Å. Those two atoms are 2.13 Å apart.", "relaxation_energy_eV": {"HSE06": 0.15, "DD-r²SCAN": 0.17, "HISS": 0.24, "r²SCAN": 0.08}, "phonon_energy_meV": {"HSE06": 68, "DD-r²SCAN": 69, "HISS": 69, "r²SCAN": 67}, "Huang_Rhys_factor": {"HSE06": 2.3, "DD-r²SCAN": 2.5, "HISS": 3.5, "r²SCAN": 1.3}}, {"charge": 0, "net_spin_μB": 1, "structure_in_HSE06": "One Mg lies between the sites, with 9 C at 1.83 to 2.08 Å and 1 Al at 2.16 Å. One Al lies 0.53 Å from a 4-fold site of C, with 6 C at 1.89 to 2.24 Å and 1 Mg at 2.16 Å. A 4-fold site of C is empty, 1.14 Å from the Mg and 1.02 Å from the Al. Those two atoms are 2.16 Å apart.", "relaxation_energy_eV": {"HSE06": 0.2, "DD-r²SCAN": 0.23, "HISS": 0.32, "r²SCAN": 0.09}, "phonon_energy_meV": {"HSE06": 79, "DD-r²SCAN": 81, "HISS": 80, "r²SCAN": 72}, "Huang_Rhys_factor": {"HSE06": 2.5, "DD-r²SCAN": 2.8, "HISS": 3.9, "r²SCAN": 1.2}}], "electron_capture": {"reaction": "Al_C–Mg_C(+1) + e⁻ → Al_C–Mg_C(0)", "centre": "attractive", "energy_released_eV": {"HSE06": 4.57, "DD-r²SCAN": 4.74, "HISS": 5.09, "r²SCAN": 3.98}, "barrier_rests_on_an_extended_curve_in": "HSE06, DD-r²SCAN, HISS and r²SCAN", "barrier_on_the_curves_eV": {"HSE06": "over 2.5", "DD-r²SCAN": "over 2.5", "HISS": "over 2.5", "r²SCAN": "over 2.5"}, "Marcus's_barrier_eV": {"HSE06": "over 2.5", "DD-r²SCAN": "over 2.5", "HISS": "over 2.5", "r²SCAN": "over 2.5"}, "emitted_light_eV": {"HSE06": 4.37, "DD-r²SCAN": 4.52, "HISS": 4.78, "r²SCAN": 3.89}, "its_width_at_0_K_eV": {"HSE06": 0.31, "DD-r²SCAN": 0.33, "HISS": 0.38, "r²SCAN": 0.16}, "absorbed_light_that_frees_the_carrier_eV": {"HSE06": 4.72, "DD-r²SCAN": 4.92, "HISS": 5.33, "r²SCAN": 4.06}, "doubts_on_the_cross_section": "In HSE06 the capture releases over three times its relaxation energy, where one vibration gives far too little, and other routes usually take over. An attractive centre often captures much faster through its hydrogen-like states.", "direct_multiphonon_cross_section_at_300_K_cm²": {"HSE06": "under 1e-24", "DD-r²SCAN": "under 1e-24", "HISS": "under 1e-24", "r²SCAN": "under 1e-24"}, "in_HSE06": {"coupling_eV_per_u½Å": 0.024, "coupling_taken_at": "Al_C–Mg_C(0)", "Sommerfeld_factor_at_300_K": 17.0}}, "hole_capture": {"reaction": "Al_C–Mg_C(0) + h⁺ → Al_C–Mg_C(+1)", "centre": "neutral", "energy_released_eV": {"HSE06": 0.73, "DD-r²SCAN": 0.84, "HISS": 0.93, "r²SCAN": 0.38}, "barrier_rests_on_an_extended_curve_in": "HISS", "barrier_on_the_curves_eV": {"HSE06": "not found, as the level stops moving", "DD-r²SCAN": "not found, as the level stops moving", "HISS": "0.6 to over 2.5, by where the extension begins"}, "Marcus's_barrier_eV": {"HSE06": 0.42, "DD-r²SCAN": 0.51, "HISS": 0.38, "r²SCAN": 0.26}, "emitted_light_eV": {"HSE06": 0.57, "DD-r²SCAN": 0.67, "HISS": 0.68, "r²SCAN": 0.3}, "its_width_at_0_K_eV": {"HSE06": 0.22, "DD-r²SCAN": 0.23, "HISS": 0.27, "r²SCAN": 0.17}, "absorbed_light_that_frees_the_carrier_eV": {"HSE06": 0.93, "DD-r²SCAN": 1.07, "HISS": 1.24, "r²SCAN": 0.47}, "doubts_on_the_cross_section": "The coupling is that of one of several orbitals of nearly the same energy, so the carrier's own may differ.", "direct_multiphonon_cross_section_at_300_K_cm²": {"r²SCAN": 7.3e-16}, "in_HSE06": {"coupling_eV_per_u½Å": 0.14, "coupling_taken_at": "Al_C–Mg_C(+1)", "Sommerfeld_factor_at_300_K": 1.0}}, "agreement_between_methods": {"the_level_lies": {"in the gap's lower half": "HSE06, DD-r²SCAN, HISS and r²SCAN"}, "the_electron's_capture_is": {"inverted": "HSE06, DD-r²SCAN, HISS and r²SCAN"}, "the_hole's_capture_is": {"inverted": "HSE06, DD-r²SCAN, HISS and r²SCAN"}, "range_of_λ_among_the_hybrids_as_percent_of_its_mean": 46}, "atoms_in_HSE06": {"orbital_that_takes_the_carrier": "By Löwdin's projections at x = 0.5 and one k-point, which can make like atoms differ, it has 22% on C7 (mostly p), 22% on C9 (mostly p), 8% on C5 (mostly p) and 8% on C4 (mostly p), and 10% on the half of the atoms that is furthest from the defect.", "bonds_and_near_distances_that_change_most_Å_from_+1_to_0": ["C7–Al1 1.969 → 1.893", "C9–Al1 1.969 → 1.893", "C5–Al1 2.185 → 2.244", "C4–Al1 2.185 → 2.244", "Mg1–Al1 2.131 → 2.155", "C10–Mg1 2.063 → 2.084"], "columns": "atom | place at x = 0, in Å from the defect's middle | move to x = 1, in Å | moments at x = 0 and 1, in μB", "nearest_atoms": ["Mg1 | -0.61 -0.61 -0.61 | 0.03 0.02 0.03 | 0.02 0.01", "Al1 | 0.61 0.61 0.61 | 0.02 0.07 0.02 | 0.13 0.07", "C1 | -1.78 0.16 -1.78 | 0.01 0.00 0.01 | 0.00 0.00", "C2 | -1.78 -1.78 0.16 | 0.00 0.01 0.00 | 0.00 0.00", "C3 | 0.16 -1.78 -1.78 | 0.00 0.01 0.00 | 0.00 0.00", "C4 | 1.19 -0.88 -0.88 | 0.01 0.00 -0.01 | 0.06 0.01", "C5 | -0.88 -0.88 1.19 | -0.01 0.00 0.01 | 0.06 0.01", "C6 | -0.88 1.19 -0.88 | 0.00 0.01 0.00 | 0.06 0.05", "C7 | 1.93 1.93 -0.05 | 0.00 -0.04 0.00 | 0.28 0.06", "C8 | 1.93 -0.05 1.93 | 0.01 -0.01 0.01 | 0.28 0.30", "C9 | -0.05 1.93 1.93 | 0.00 -0.04 0.00 | 0.28 0.06", "C10 | -2.66 -0.81 -0.81 | 0.01 0.00 0.00 | 0.00 0.00"]}, "curves_in_HSE06": {"columns": "x | Q in u½Å | the cell's energy in eV above its own minimum, of Al_C–Mg_C(+1) | of Al_C–Mg_C(0). Brackets mark a point that the curve leaves out, as one charge's electrons are changing their state there or before it, and a dash one that wasn't obtained.", "points": ["-4.14 | -2.19 | 2.593 | –", "-3.01 | -1.59 | 1.392 | –", "-1.95 | -1.03 | 0.596 | –", "-0.95 | -0.50 | 0.141 | (0.411)", "0.00 | 0.00 | 0.000 | 0.202", "0.25 | 0.13 | 0.010 | 0.115", "0.50 | 0.26 | 0.039 | 0.052", "0.75 | 0.40 | 0.087 | 0.013", "1.00 | 0.53 | 0.155 | 0.000", "1.82 | 0.96 | 0.505 | 0.147", "2.65 | 1.40 | 1.074 | 0.611", "3.47 | 1.84 | (1.898) | 1.408", "4.32 | 2.29 | (3.076) | 2.603"]}, "host_crystal": {"primitive_cell_Å": ["0.0000 1.7799 -1.7799", "-1.7799 -1.7799 0.0000", "0.0000 1.7799 1.7799"], "supercell_matrix": [[-3, 0, 3], [-3, 0, -3], [-3, -6, -3]], "nearest_image_Å": 10.7, "means_over_directions_in_r²SCAN": {"optical_permittivity": 5.78, "static_permittivity": 5.78}, "masses_of_one_band_and_valley_in_HSE06": {"electron": {"density_of_states": 0.48, "harmonic_mean": 0.37}, "hole": {"density_of_states": 0.61, "harmonic_mean": 0.33}}}, "notes_on_the_results": {"notes_with_values_in_HSE06_unless_they_name_another_method": ["This Al_C–Mg_C(+1) lies 0.11 eV above the lowest that was found at that charge, and so is metastable. The level between the two charges' lowest states is at 0.83 eV from the valence band's edge.", "In Al_C–Mg_C(+1), Mg has left its site.", "In Al_C–Mg_C(+1) an atom lies just far enough off its site that our test doesn't count it as the named defect.", "In Al_C–Mg_C(0), Mg has left its site.", "In HSE06 and DD-r²SCAN the level stops moving along the line before it reaches the valence band. An excited state, which an extended curve may follow, or other motions could still take it there, so this doesn't show that holes are captured slowly.", "In HISS the range of the hole's barrier includes an extension from a point at which two orbitals seem to mix, which tends to be too high."]}, "run_times": ["HSE06 relaxation and search for lower electronic states in our DFT code, 4 runs (216 atoms): 27 to 51 s each on one H100.", "HSE06 in our DFT code: both charges' relaxations, the points of both curves, and the searches for lower electronic states (216 atoms): 237 s on one H100.", "HSE06 relaxation of the perfect supercell, and band edges in the primitive cell, in our DFT code (216 atoms): 9 s on one H200.", "HSE06 electron–phonon couplings with the band edges in our DFT code (216 atoms): 142 s on one H100.", "DD-r²SCAN in our DFT code: both charges' relaxations, the points of both curves, and the searches for lower electronic states (216 atoms): 257 s on one H100.", "DD-r²SCAN relaxation of the perfect supercell, and band edges in the primitive cell, in our DFT code (216 atoms): 15 s on one H200.", "HISS in our DFT code: both charges' relaxations, the points of both curves, and the searches for lower electronic states (216 atoms): 285 s on one H100.", "HISS relaxation of the perfect supercell, and band edges in the primitive cell, in our DFT code (216 atoms): 27 s on one H200.", "r²SCAN in our DFT code: both charges' relaxations, the points of both curves, and the searches for lower electronic states (216 atoms): 1,721 s on 32 vCPUs (AMD EPYC 9755).", "r²SCAN relaxation of the perfect supercell, and band edges in the primitive cell, in our DFT code (216 atoms): 27 s on 32 vCPUs (Intel Xeon)."]}